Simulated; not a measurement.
{"formula": "CaFeSi", "space_group": "Cmme", "property": "electric field gradients and quadrupole couplings", "method": {"name": "r²SCAN+rVV10", "program": "dft", "known_error": "In our tests on 74 crystals, none a known magnet or with a U, 83 quadrupole couplings lay typically 10% from the measured ones, but small ones can be far off, and in four salts with nearly degenerate d orbitals Fe's Mössbauer splittings were mostly 1.6 to 3 times too large."}, "notes": ["The gradients are for atoms at rest. Vzz is the tensor's principal value of largest size. A coupling is the size of eQVzz/h, for the isotope's tabulated quadrupole moment Q (Stone, IAEA, INDC(NDS)-0833, 2021).", "The gradients are those of the magnetic state, whose order, uneven filling of the orbitals or slight distortion can give a site a gradient or an asymmetry that the structure's symmetry forbids. Where it makes a site's atoms differ, the largest is given. An NQR line leaves out the hyperfine field of that order, which would split it.", "The remaining notes are on the crystal's structure and ground state.", "r²SCAN puts the magnetic metals Cr, Fe and Co too low in energy beside many of their compounds, so one that has been made can seem unstable, most of all where that element is among its competing phases.", "r²SCAN+rVV10 can give a metal moments that are too large, or that the real one lacks, and can choose the wrong order."], "caution": "Some of these results are doubtful; see the notes after them.", "values": {"sites": {"Ca": {"Vzz_1e21_V_per_m2": 0.13, "asymmetry": 0.41, "Vzz_axis": "along c (towards a neighbouring Si)", "isotope": "43Ca", "quadrupole_coupling_size_MHz": 0.132, "highest_NQR_line_MHz": 0.028}, "Fe": {"Vzz_1e21_V_per_m2": 1.35, "asymmetry": 0.72}, "Si": {"Vzz_1e21_V_per_m2": 0.89, "asymmetry": 0.63}}}, "structure": {"cell": {"a": 5.748, "b": 5.903, "c": 6.715}, "sites": [["Ca", "4g", 0, 0.25, 0.3283], ["Fe", "4a", 0.25, 0, 0], ["Si", "4g", 0, 0.25, 0.8118]], "relaxed_in": "r²SCAN+rVV10", "starting_structure": "a calculated one from the Alexandria database"}, "ground_state": {"method": "r²SCAN+rVV10", "program": "dft", "energy_above_hull_meV_per_atom": 62, "magnetic_order": "antiferromagnetic"}, "notes_on_the_results": {"notes": ["At Fe and Si, a coarser mesh of k-points may change the gradient by up to a quarter, or by 0.04 × 10²¹ V/m² where it is small.", "The remaining notes are on the crystal's structure and ground state.", "The crystal's relaxation began in space group Cmcm with 6 atoms in the primitive cell, and didn't keep that symmetry."]}, "run_times": {"this_property": ["r²SCAN+rVV10 single point with electric field gradients (12 atoms, 864 k-points, spin-polarised): 2.2 min on 16 vCPUs (Intel Xeon).", "r²SCAN+rVV10 single point with electric field gradients (12 atoms, 392 k-points, spin-polarised): 84 s on 4 vCPUs (Intel Xeon).", "Together these used 41 vCPU-minutes."]}}